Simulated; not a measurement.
{"formula": "Mn2O(PO4)", "space_group": "C2/c", "property": "electric field gradients and quadrupole couplings", "method": {"name": "r²SCAN+U (U = 1.7 eV on Mn)", "program": "dft", "known_error": "In our tests on 74 crystals, none a known magnet or with a U, 83 quadrupole couplings lay typically 10% from the measured ones, but small ones can be far off, and in four salts with nearly degenerate d orbitals Fe's Mössbauer splittings were mostly 1.6 to 3 times too large."}, "notes": ["The gradients are for atoms at rest. Vzz is the tensor's principal value of largest size. A coupling is the size of eQVzz/h, for the isotope's tabulated quadrupole moment Q (Stone, IAEA, INDC(NDS)-0833, 2021). A site's number counts its element's sites in the structure's order.", "The gradients are those of the magnetic state, whose order, uneven filling of the orbitals or slight distortion can give a site a gradient or an asymmetry that the structure's symmetry forbids. Where it makes a site's atoms differ, the largest is given. An NQR line leaves out the hyperfine field of that order, which would split it.", "The remaining notes are on the crystal's structure and ground state.", "In our tests on oxides, the gap in r²SCAN with a U missed measured ones by 0.5 eV on average, and was about as often too wide as too narrow.", "r²SCAN+U can choose the wrong magnetic order, or give one to a crystal that really has none."], "caution": "The crystal's structure or ground state is in some doubt; see the notes after the results.", "structure": {"cell": {"a": 13.101, "b": 6.63, "c": 9.741, "beta": 121.43}, "sites": [["Mn", "8f", 0.0407, 0.2468, 0.481], ["Mn", "8f", 0.1341, 0.1042, 0.8323], ["P", "8f", 0.1816, 0.4157, 0.3109], ["O", "8f", 0.0141, 0.0931, 0.8842], ["O", "8f", 0.0817, 0.4868, 0.1456], ["O", "8f", 0.1348, 0.2277, 0.3541], ["O", "8f", 0.2068, 0.1401, 0.6967], ["O", "8f", 0.2138, 0.4186, 0.9377]], "relaxed_in": "r²SCAN+U (U = 1.7 eV on Mn)", "starting_structure": "a calculated one from the Materials Project"}, "values": {"sites": {"Mn1": {"Vzz_1e21_V_per_m2": 4.72, "asymmetry": 0.21, "Vzz_axis": "at 73° to its shortest bond (to O)", "isotope": "55Mn", "quadrupole_coupling_size_MHz": 37.6, "highest_NQR_line_MHz": 11.2}, "Mn2": {"Vzz_1e21_V_per_m2": 1.54, "asymmetry": 0.68, "isotope": "55Mn", "quadrupole_coupling_size_MHz": 12.3, "highest_NQR_line_MHz": 3.43}, "P": {"Vzz_1e21_V_per_m2": -1.17, "asymmetry": 0.71}, "O1": {"Vzz_1e21_V_per_m2": -6.8, "asymmetry": 0.28, "isotope": "17O", "quadrupole_coupling_size_MHz": 4.21, "highest_NQR_line_MHz": 1.24}, "O2": {"Vzz_1e21_V_per_m2": 7.56, "asymmetry": 0.54, "isotope": "17O", "quadrupole_coupling_size_MHz": 4.68, "highest_NQR_line_MHz": 1.34}, "O3": {"Vzz_1e21_V_per_m2": 8.63, "asymmetry": 0.55, "isotope": "17O", "quadrupole_coupling_size_MHz": 5.34, "highest_NQR_line_MHz": 1.52}, "O4": {"Vzz_1e21_V_per_m2": 9.25, "asymmetry": 0.6, "isotope": "17O", "quadrupole_coupling_size_MHz": 5.73, "highest_NQR_line_MHz": 1.62}, "O5": {"Vzz_1e21_V_per_m2": 8.28, "asymmetry": 0.69, "isotope": "17O", "quadrupole_coupling_size_MHz": 5.12, "highest_NQR_line_MHz": 1.43}}}, "ground_state": {"method": "r²SCAN+U", "program": "dft", "energy_above_hull_meV_per_atom": 5, "magnetic_order": "antiferromagnetic"}, "notes_on_the_results": {"notes": ["By Löwdin's projections, Mn1's d orbitals hold 5.17 electrons, and dxy + dx²−y² − (dxz + dyz)/2 − dz² is +0.01, with z along the axis of Vzz; Mn2's d orbitals hold 5.01 electrons, and dxy + dx²−y² − (dxz + dyz)/2 − dz² is +0.15, with z along the axis of Vzz. These counts move charge from anions to cations, so they compare only between sites with like neighbours, and to about 0.03 electron. A positive imbalance makes Vzz more positive, but uneven p orbitals, which aren't counted, often outweigh it.", "The remaining notes are on the crystal's structure and ground state.", "The electrons with a U may settle in several states, and this is the lowest that a search found in this cell."]}, "run_times": {"this_property": ["r²SCAN+U single point with electric field gradients (64 atoms, 72 k-points, spin-polarised): 6.4 min on 16 vCPUs (AMD EPYC).", "r²SCAN+U single point (64 atoms, 72 k-points, spin-polarised): 7.5 min on 16 vCPUs (AMD EPYC).", "Together these used 3.7 vCPU-hours."]}}